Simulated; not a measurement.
{"formula": "Tl2SrMnCl6", "space_group": "R-3", "property": "effective masses", "method": {"name": "r²SCAN+U+rVV10 without spin–orbit coupling or phonons, as the bare bands' conductivity masses, averaged over each edge's carriers at 300 K", "program": "The DFT code and BoltzTraP2 26.3.1"}, "notes": ["A carrier's mass is the harmonic mean over directions.", "The distance to the next band is the least at one k-point, among the states within 0.1 eV of the edge.", "Spin–orbit coupling on its heavy atoms can change the masses markedly.", "The moments are held in their order, which a real crystal may have lost at 300 K. Another order, even of nearly the same energy, can halve or double a heavy mass.", "Values are capped at 50 mₑ. A heavier mass is only rough, and the interpolation's noise can make it far too light.", "These masses can depend strongly on the U, and with the same U two codes differed by a quarter in one of our tests. Real carriers in such a crystal may hop as small polarons, which are left out.", "The remaining notes are on the crystal's structure and ground state.", "In our tests on five chlorides and bromides, the gap in r²SCAN with a U was up to 1.5 eV too narrow.", "With spin–orbit coupling a gap in r²SCAN+U+rVV10 is usually too narrow, so it needn't be nearer the real one than the gap without.", "r²SCAN+U+rVV10 can choose the wrong magnetic order, or give one to a crystal that really has none."], "caution": "Some of these results are doubtful; see the notes after them.", "values": {"electron_mass_mₑ": 0.86, "electron_masses_by_direction_mₑ": {"in the ab plane": 1.2, "along c": 0.57}, "electron_density_of_states_mass_mₑ": 0.92, "effective_density_of_conduction_states_at_300_K_per_cm3": 2.2e+19, "distance_to_the_next_conduction_band_of_its_spin_eV": 0.27, "hole_mass_mₑ": 31, "hole_masses_by_direction_mₑ": {"in the ab plane": 21, "along c": "over 50"}, "hole_density_of_states_mass_mₑ": 20, "effective_density_of_valence_states_at_300_K_per_cm3": 2.3e+21, "distance_to_the_next_valence_band_of_its_spin_eV": 0.0}, "structure": {"cell": {"a": 7.548, "c": 17.329}, "sites": [["Tl", "6c", 0, 0, 0.2658], ["Sr", "3a", 0, 0, 0], ["Mn", "3b", 0, 0, 0.5], ["Cl", "18f", 0.0299, 0.4347, 0.25]], "relaxed_in": "r²SCAN+U+rVV10 (U = 1.7 eV on Mn)", "starting_structure": "a calculated one from the Alexandria database"}, "ground_state": {"method": "r²SCAN+U+rVV10", "program": "dft", "energy_above_hull_meV_per_atom": 46, "magnetic_order": "antiferromagnetic"}, "notes_on_the_results": {"notes": ["Holes: 21.1 mₑ in the ab plane and 470 along c, with a harmonic mean of 31.0. Their density-of-states mass, with all bands and valleys, is 20.3 mₑ. At the edge's own wavevector, the next band of its spin lies 0.07 eV lower. Among the states within 0.1 eV of the edge, that vertical distance falls to zero.", "The magnetic cell is twice as large as the crystal's primitive cell. That folds the bands, so the next band can be the same one, brought from another wavevector.", "The remaining notes are on the crystal's structure and ground state.", "The spins lie 7.2 Å or more apart and hardly couple, so they would be paramagnetic at all but the lowest temperatures."], "on_the_method": {"known_error": "We have no test on magnets or on bands as narrow as its holes', whose masses depend strongly on the functional and the U, and whose real carriers often hop as small polarons."}}, "run_times": {"this_property": ["r²SCAN+U+rVV10 single point with band energies, 6 runs (20 atoms, 81 k-points, spin-polarised): from 17 s (bands at 1 k-point) to 4.0 min (bands at 262 k-points) on 16 vCPUs (Intel Xeon), summing to 12 min.", "BoltzTraP2, band interpolation and Boltzmann transport (20 atoms, 14 bands, 410 irreducible k-points): 5 s on 4 vCPUs (Intel Xeon).", "Together these used 3.2 vCPU-hours."]}}